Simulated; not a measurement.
{"formula": "PbS", "space_group": "Fm-3m", "property": "sound speeds, the Debye temperature, and rough estimates of the thermal conductivity", "method": {"name": "Christoffel's equation for sound, starting from the crystal as relaxed in RPBE", "program": "dft", "run_in": "RPBE", "by_quantity": ["Debye temperature, longitudinal speed of sound, transverse speed of sound: RPBE, from the elastic constants"], "in_general": "The elastic constants, from strained cells in the ground state's own method, give the speeds and the Debye temperature. Cahill's model gives the conductivity of a glass, and Slack's formula a rough one for the crystal, with no scattering calculated and the anharmonicity guessed from Poisson's ratio. In our test on 51 measured crystals, with r²SCAN's elastic constants, Slack's was typically off by a factor of 2.6, either way. The ground state's own program gives the stresses. Our own scripts fit the elastic constants to them, and apply the published formulas."}, "values": {"longitudinal_sound_speed_of_a_polycrystal_in_km/s": 3.47, "shear_sound_speed_of_a_polycrystal_in_km/s": 2.0, "Debye_mean_of_the_sound_speeds_in_km/s": 2.18, "highest_sound_speed_in_any_direction_in_km/s": 3.92, "lowest_sound_speed_in_any_direction_in_km/s": 1.69, "acoustic_impedance_of_a_polycrystal_in_MRayl": 24.5, "Debye_temperature_from_the_elastic_constants_in_K": 213, "least_lattice_thermal_conductivity_at_300_K_by_Cahill's_model_in_W/(m_K)": 0.43, "lattice_thermal_conductivity_at_300_K_by_Slack's_formula_in_W/(m_K)": 10.5}, "structure": {"cell": {"a": 6.083}, "sites": [["Pb", "4a", 0, 0, 0], ["S", "4b", 0.5, 0.5, 0.5]], "relaxed_in": "RPBE", "starting_structure": "a measured one from the Crystallography Open Database"}, "notes_on_the_results": {"notes": ["Sound, from the elastic constants by the DFT code's RPBE: in a polycrystal 3.47 km/s lengthwise and 2.00 in shear, from a bulk modulus of 47.3 GPa, a shear modulus of 28.2 GPa and a density of 7.06 g/cm³. Its acoustic impedance is 24.5 MRayl.", "The three waves' speeds in km/s are 3.92, 1.69 and 1.69 along a. Over all directions they range from 1.69 to 3.92.", "Debye temperature: 213 K, from a mean speed of 2.18 km/s, which is over the single crystal's directions and weights the slowest waves most.", "Cahill's model gives 0.43 W/(m K) at 300 K for the conductivity that its lattice would have as a glass, which is roughly the least that it could have.", "Slack's formula gives 10 W/(m K) at 300 K, for 2 atoms in the primitive cell and a Grüneisen parameter of 1.51, which is only guessed from Poisson's ratio, 0.25. No scattering of phonons was calculated."]}, "run_times": {"this_calculation": ["RPBE relaxation in a fixed cell for the elastic constants, 2 runs (2 atoms, 1,024 k-points, 1 step): 2 to 3 s each on 4 vCPUs (Intel Xeon)."]}}